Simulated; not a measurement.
{"series": "Co_Mo in monolayer MoS₂", "what_changes": "the biaxial strain", "about": "These values are gathered from the members' own records, and the series may have further members that aren't given here. A pair of members is compared in the methods that have both. The methods disagree on it if two put it in opposite orders, each by more than any stated margin, and it's otherwise too close to tell if one is within that margin. Signs are counted likewise. A percentage is null where the mean size is within the margin. Agreement between methods doesn't show that they're right.", "quantities": [{"quantity": "the neutral defect's formation energy, with every element from its own phase, in eV", "methods_and_checks": ["Plane-wave DFT, of single defects or pairs in free-standing monolayers, in cells of 72 to 252 sites at Γ, with no spin–orbit coupling. Each charge's lowest shape and spin was searched for, and charged cells are corrected to a lone defect. HSE06, r²SCAN+rVV10 and rev-vdW-DF2 are relaxed on their own lattices. The screened hybrid, whose exact exchange follows the sheet's screening, is a single point on HSE06's structure. X_Y is X on a site of Y, v a vacancy, ad an adatom and i an interstitial. The levels missed their lab check, by about 15% of the gap against 12 that were measured on substrates, and ordered those no better than chance. HSE06's type of doping was right in 24 of 26 cases. No formation energy was checked against a measurement."], "members": [{"member": "-2%", "note": "Its reservoir is a metal that HSE06 suits poorly. ", "HSE06": 4.59, "r²SCAN+rVV10": 4.22, "rev-vdW-DF2": 4.02}, {"member": "0%", "note": "Its reservoir is a metal that HSE06 suits poorly.", "HSE06": 4.47, "r²SCAN+rVV10": 4.21, "rev-vdW-DF2": 4.04}, {"member": "+2%", "note": "Its reservoir is a metal that HSE06 suits poorly.", "HSE06": 4.25, "r²SCAN+rVV10": 4.12, "rev-vdW-DF2": 3.98}, {"member": "+4%", "note": "Its reservoir is a metal that HSE06 suits poorly.", "HSE06": 4.0, "r²SCAN+rVV10": 3.9, "rev-vdW-DF2": 3.83}], "agreement": {"margin": 0.1, "all methods": {"on_each_member's_sign": {"agree": 4, "disagree": 0}, "on_each_pair's_order": {"agree": 3, "disagree": 0, "too_close_to_tell": 3}}, "r²SCAN+rVV10 against HSE06": {"on_each_member's_sign": {"agree": 4, "disagree": 0}, "on_each_pair's_order": {"agree": 3, "disagree": 0, "too_close_to_tell": 3}, "mean_difference": -0.215, "mean_absolute_difference_as_percent_of_the_mean_size": 5.0, "mean_absolute_difference_in_changes_between_members_as_percent_of_their_mean_size": 47.2}, "rev-vdW-DF2 against HSE06": {"on_each_member's_sign": {"agree": 4, "disagree": 0}, "on_each_pair's_order": {"agree": 3, "disagree": 0, "too_close_to_tell": 3}, "mean_difference": -0.36, "mean_absolute_difference_as_percent_of_the_mean_size": 8.3, "mean_absolute_difference_in_changes_between_members_as_percent_of_their_mean_size": 68.3}}}, {"quantity": "the (+1/0) level, in eV above the middle of each method's own gap", "methods_and_checks": ["Plane-wave DFT, of single defects or pairs in free-standing monolayers, in cells of 72 to 252 sites at Γ, with no spin–orbit coupling. Each charge's lowest shape and spin was searched for, and charged cells are corrected to a lone defect. HSE06, r²SCAN+rVV10 and rev-vdW-DF2 are relaxed on their own lattices. The screened hybrid, whose exact exchange follows the sheet's screening, is a single point on HSE06's structure. X_Y is X on a site of Y, v a vacancy, ad an adatom and i an interstitial. The levels missed their lab check, by about 15% of the gap against 12 that were measured on substrates, and ordered those no better than chance. HSE06's type of doping was right in 24 of 26 cases. No formation energy was checked against a measurement."], "members": [{"member": "-2%", "note": "HSE06's gap is 2.50 eV. ", "HSE06": -0.81, "r²SCAN+rVV10": -0.68, "rev-vdW-DF2": -0.55}, {"member": "0%", "note": "HSE06's gap is 2.22 eV.", "HSE06": -0.71, "r²SCAN+rVV10": -0.62, "rev-vdW-DF2": -0.54}, {"member": "+2%", "note": "HSE06's gap is 1.75 eV.", "HSE06": -0.71, "screened hybrid": -0.67, "rev-vdW-DF2": -0.48}, {"member": "+4%", "note": "HSE06's gap is 1.29 eV. At the charge +1, r²SCAN+rVV10 has another shape or spin than HSE06, and rev-vdW-DF2 starts from that.", "HSE06": -0.68, "screened hybrid": -0.69, "r²SCAN+rVV10": -0.69, "rev-vdW-DF2": -0.5}]}, {"quantity": "the (0/-1) level, in eV above the middle of each method's own gap", "methods_and_checks": ["Plane-wave DFT, of single defects or pairs in free-standing monolayers, in cells of 72 to 252 sites at Γ, with no spin–orbit coupling. Each charge's lowest shape and spin was searched for, and charged cells are corrected to a lone defect. HSE06, r²SCAN+rVV10 and rev-vdW-DF2 are relaxed on their own lattices. The screened hybrid, whose exact exchange follows the sheet's screening, is a single point on HSE06's structure. X_Y is X on a site of Y, v a vacancy, ad an adatom and i an interstitial. The levels missed their lab check, by about 15% of the gap against 12 that were measured on substrates, and ordered those no better than chance. HSE06's type of doping was right in 24 of 26 cases. No formation energy was checked against a measurement."], "members": [{"member": "-2%", "note": "HSE06's gap is 2.50 eV. ", "HSE06": 0.17, "screened hybrid": 0.24, "r²SCAN+rVV10": 0.35}, {"member": "0%", "note": "HSE06's gap is 2.22 eV.", "HSE06": 0.27, "screened hybrid": 0.3, "r²SCAN+rVV10": 0.38, "rev-vdW-DF2": 0.62}, {"member": "+2%", "note": "HSE06's gap is 1.75 eV.", "HSE06": 0.23, "screened hybrid": 0.27, "r²SCAN+rVV10": 0.3, "rev-vdW-DF2": 0.41}, {"member": "+4%", "note": "HSE06's gap is 1.29 eV.", "HSE06": 0.18, "screened hybrid": 0.18, "r²SCAN+rVV10": 0.2, "rev-vdW-DF2": 0.15}]}]}